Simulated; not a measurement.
{"formula": "TlCu2MnS4", "space_group": "I-42m", "property": "orbital make-up of the electronic states", "method": {"name": "r²SCAN, with Löwdin's projections of the states", "program": "our DFT code", "known_error": "In our tests on 61 crystals, our DFT code and VASP agreed within 0.05 eV on a centre and 1 point on a share nine times in ten, but another choice of orbitals often changes a share by 10 to 60% of itself, and typically moves a centre by 0.1 eV, or by 0.3 for an early metal's d and 0.7 for a metal's p."}, "notes": ["Our DFT code projects the states on free atoms' orbitals, made orthogonal by Löwdin's method, and our own script averages over energy, so counts and shares are approximate.", "A shell's centre is the mean energy of the middle 80% of its filled states, over all its element's atoms, and its marks are the means around their 10% and 90% points. Its count includes its share of the bonds, so a formally empty shell has one too.", "Energies are from the Fermi level, and states are counted down to −12 eV, or −17 for Tl 6s, Tl 6p and S 3p. A shell may have gaps between its marks, so its centre is a mean and needn't be a level. Weight in a distant band can pull a mark far out, and the centre too.", "Densities of states are of both spins, and are converged to about 5%, except beside narrow peaks and in dips. Those at the Fermi level are averaged over about 0.1 eV, so beside a steep edge they take in its tail.", "The rest of the states lies in shells that aren't named, such as most elements' outer s, or in no orbital, as between the atoms. Most metals' empty p shells aren't projected on, so their neighbours' counts and shares take in part of that weight.", "These states are calculated without spin–orbit coupling, which would split Tl 6p.", "The remaining notes are on the crystal's structure and ground state.", "Without a U, r²SCAN can turn an insulating sulfide or selenide with moments into a metal, as r²SCAN did GaV₄S₈ in our tests, though most such metals had no gap in HSE06 either.", "r²SCAN can give a metal moments that are too large, or that the real one lacks, and can choose the wrong order."], "caution": "The crystal's structure or ground state is in some doubt; see the notes after the results.", "values": {"filled_shells": {"Tl 6s": {"electrons_per_atom": 1.2, "centre_eV": -7.02, "lower_mark_eV": -12.4, "upper_mark_eV": -2.9}, "Tl 6p": {"electrons_per_atom": 1.5, "centre_eV": null, "lower_mark_eV": null, "upper_mark_eV": -1.5}, "Cu 3d": {"electrons_per_atom": 9.6, "centre_eV": -2.16, "lower_mark_eV": -4.0, "upper_mark_eV": -0.8}, "Mn 3d": {"electrons_per_atom": 5.3, "centre_eV": -3.01, "lower_mark_eV": -4.6, "upper_mark_eV": -1.1}, "S 3p": {"electrons_per_atom": 4.8, "centre_eV": -3.6, "lower_mark_eV": -5.6, "upper_mark_eV": -0.9}}, "states_at_the_fermi_level_per_eV_per_atom": 0.37, "mean_states_per_eV_per_atom_in_ranges_from_the_fermi_level": {"−1.5 to 0 eV": 0.87, "−0.3 to 0 eV": 0.34, "0 to 0.3 eV": 0.29, "0 to 1.5 eV": 0.18}, "shares_at_the_fermi_level_percent": {"S 3p": 49, "Cu 3d": 33, "Mn 3d": 11, "Tl 6p": 1, "Tl 6s": 1, "the rest": 5}, "states_at_the_fermi_level_per_eV_per_atom_of_its_element": {"Tl 6s": 0.015, "Tl 6p": 0.037, "Cu 3d": 0.48, "Mn 3d": 0.33, "S 3p": 0.36}}, "structure": {"cell": {"a": 5.487, "c": 10.889}, "sites": [["Tl", "2a", 0, 0, 0], ["Cu", "4d", 0, 0.5, 0.25], ["Mn", "2b", 0, 0, 0.5], ["S", "8i", 0.2325, 0.2325, 0.3611]], "relaxed_in": "r²SCAN", "starting_structure": "a calculated one from the Alexandria database"}, "ground_state": {"method": "r²SCAN", "program": "our DFT code", "energy_above_hull_meV_per_atom": 30, "magnetic_order": "ferromagnetic"}, "notes_on_the_results": {"notes": ["Part of Tl 6p lies far down, among the s bands, which pull its lower mark down to −13.8 eV, and can pull its centre too, which comes out at −6.13 eV, so neither is given as a value.", "Within 1.5 eV of the Fermi level the density of states, per eV and atom and averaged over about 0.1 eV, is highest (1.22) at −1.05 eV. It stays above half of that from −2.43 to −0.38 eV, which reaches beyond those 1.5 eV. Within 1.5 eV of the Fermi level it is lowest (0.060) at +0.75 eV.", "The remaining notes are on the crystal's structure and ground state.", "The Mn ions lie on a symmetry axis and, by a rough count from the net moment, may have their d level partly filled. Uniform strains that split it led to no clearly lower state, but no run started from a Jahn–Teller distortion that alternates from ion to ion. So r²SCAN could have missed a gap that needs such a distortion, or an order of the orbitals or charges."]}, "run_times": {"this_property": ["Our DFT code, r²SCAN single point with density of states (8 atoms, 7×7×7 k-mesh, 14×14×14 k-mesh for the density of states, spin-polarised): 64 s on 16 vCPUs (Intel Xeon)."]}}